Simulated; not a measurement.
{"formula": "CaAgZn3", "space_group": "I4mm", "property": "orbital make-up of the electronic states", "method": {"name": "r²SCAN, with Löwdin's projections of the states", "program": "our DFT code", "known_error": "In our tests on 61 crystals, our DFT code and VASP agreed within 0.05 eV on a centre and 1 point on a share nine times in ten, but another choice of orbitals often changes a share by 10 to 60% of itself, and typically moves a centre by 0.1 eV, or by 0.3 for an early metal's d and 0.7 for a metal's p."}, "notes": ["Our DFT code projects the states on free atoms' orbitals, made orthogonal by Löwdin's method, and our own script averages over energy, so counts and shares are approximate.", "A shell's centre is the mean energy of the middle 80% of its filled states, over all its element's atoms, and its marks are the means around their 10% and 90% points. Its count includes its share of the bonds, so a formally empty shell has one too.", "In our tests against measurement (in arXiv:1505.05245 and arXiv:2007.11150), r²SCAN put the d states of Zn and Cd 1.6 to 3.2 eV too high.", "Energies are from the Fermi level, and states are counted down to −12 eV, or −17 for Zn 3d. A shell may have gaps between its marks, so its centre is a mean and needn't be a level. Weight in a distant band can pull a mark far out, and the centre too.", "Densities of states are of both spins, and are converged to about 5%, except beside narrow peaks and in dips. Those at the Fermi level are averaged over about 0.1 eV, so beside a steep edge they take in its tail.", "The empty d shell of Ca is projected on for the shares, and not for the counts.", "The d shell of Ca is wide enough to take in part of the neighbours' states, so its weight at the Fermi level can be too high."], "caution": "Some of these results are doubtful; see the notes after them.", "values": {"filled_shells": {"Ag 4d": {"electrons_per_atom": 9.9, "centre_eV": -5.28, "lower_mark_eV": -6.3, "upper_mark_eV": -4.7}, "Zn 3d": {"electrons_per_atom": 10.0, "centre_eV": -7.51, "lower_mark_eV": -7.9, "upper_mark_eV": -7.0}}, "states_at_the_fermi_level_per_eV_per_atom": 0.49, "mean_states_per_eV_per_atom_in_ranges_from_the_fermi_level": {"−1.5 to 0 eV": 0.37, "−0.3 to 0 eV": 0.45, "0 to 0.3 eV": 0.48, "0 to 1.5 eV": 0.41}, "shares_at_the_fermi_level_percent": {"Ca 3d": 30, "Ag 4d": 2, "Zn 3d": 1, "the rest": 68}, "states_at_the_fermi_level_per_eV_per_atom_of_its_element": {"Ca 3d": 0.72, "Ag 4d": 0.041, "Zn 3d": 0.007}}, "structure": {"cell": {"a": 4.172, "c": 11.164}, "sites": [["Ca", "2a", 0, 0, 0], ["Ag", "2a", 0, 0, 0.3853], ["Zn", "2a", 0, 0, 0.6146], ["Zn", "4b", 0, 0.5, 0.2424]], "relaxed_in": "r²SCAN", "starting_structure": "a calculated one from the Alexandria database"}, "ground_state": {"method": "r²SCAN", "program": "our DFT code", "energy_above_hull_meV_per_atom": 55, "magnetic_order": "none"}, "notes_on_the_results": {"notes": ["Within 1.5 eV of the Fermi level the density of states, per eV and atom and averaged over about 0.1 eV, is highest (0.49) at −0.05 eV. Within 1.5 eV of the Fermi level it is lowest (0.29) at the lower end of that range.", "The rest of the states lies in shells that aren't named, such as most elements' outer s, or in no orbital, as between the atoms. At the Fermi level it is so large that the named shells are a poor description. Most metals' empty p shells aren't projected on, so their neighbours' counts and shares take in part of that weight."]}, "run_times": {"this_property": ["Our DFT code, r²SCAN single point with density of states, 2 runs (5 atoms, 9×9×9 k-mesh, 17×17×17 k-mesh for the density of states): 1.7 min each on 4 vCPUs (Intel Xeon).", "Of these, the runs added for the analysis of the shells (methods run: r²SCAN) used 6.7 vCPU-minutes.", "Of these, the runs added for the analysis of the Fermi level (methods run: r²SCAN) used 6.8 vCPU-minutes.", "A calculation may also rest on runs that weren't added for it."]}}